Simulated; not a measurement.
{"material": "amorphous Ba₀.₇Ta₀.₃O₁.₄₅ on 4H-SiC", "family": "amorphous insulators on GaN and silicon carbide", "design": {"channel": "4H-SiC", "host": "Ba", "guest": "Ta", "share": 0.3, "nitrogen": 0}, "what": "one periodic stack of amorphous Ba₀.₇Ta₀.₃O₁.₄₅ and 4H-SiC(0001), with two interfaces", "formula": "Ba24Ta10C120H24O61Si120", "method": "Quenched from the melt with the learned potential PET-MAD, and partly relaxed in r²SCAN with the channel's inner planes held. The barriers use this stack's line-up, HSE06 edges for the channel, and dielectric-dependent PBE0 edges for the vibrating glass. The channel is two mirrored halves, whose backs are capped with hydrogen and face each other across a gap.", "check_against_measurements": {"summary": "Barriers for holes were compared with 18 photoemission values from three groups, mostly of simple oxides on GaN. A change of insulator within one group's values was 0.63 eV off, against 1.03 eV for predicting no change, but among the metal oxides alone it was hardly better than predicting no change. Barriers for electrons failed the same check (1.6 eV off, no better than no change), and oxynitrides, the interface's own dipole and the other properties are unchecked.", "properties": {"barrier for holes": {"bar": "missed, with an error in a change of 0.63 eV, where 0.5 was allowed and predicting no change gives 1.03", "least_change_taken_as_resolved": "0.65 eV"}}, "failed": {"barrier for electrons": "an error in a change of 1.63 eV, against a bar of 0.50 and 1.60 for predicting no change"}}, "known_limit": "Against 12 measured cases on GaN and SiC, ten of this method's conduction edges were within about 0.8 eV, as often high as low. MgO's was about 3 eV too low, and that of an oxide of Al and Ti 1.5 eV too high. So a change in the barrier for electrons between insulators was no better than predicting none.", "caveats": ["By our own rule, a cell is partly crystallised if its cations' strongest Bragg peak is over half a perfect crystal's. Glassy ones have 0.15 to 0.4 of it, and some lie between.", "The hybrid's gaps of these glasses can miss those of real films by about 2 eV either way. Silica's is 9.9 eV against a measured 8.9 (Afanas'ev and Stesmans, 2000), and MgO's barriers on GaN are 2.3 eV for holes and 0.1 for electrons, against a measured 1.2 and 2.8 (Supardan and colleagues, 2019)."], "quench_ps": 13.8, "partly_crystallised": false, "strongest_bragg_peak_of_the_cations": 0.254, "barriers_ev": {"electrons": -0.659, "holes": 2.634}, "r2scan_gap_at_one_k_point_ev": 1.187, "largest_force_left_ev_angstrom": 0.692, "structure_from_learned_potential": {"lattice_angstrom": [[9.228, 5.328, 0.0], [-9.228, 5.328, 0.0], [0.0, 0.0, 49.453]], "sites_fractional": [["Si", 0.0022, 0.5037, 0.5556], ["Si", 0.1709, 0.842, 0.5554], ["Si", 0.0018, 0.0012, 0.5456], ["Si", 0.1675, 0.3393, 0.5545], ["Si", 0.3325, 0.6665, 0.5543], ["Si", 0.338, 0.1679, 0.556], ["Si", 0.4982, 0.5002, 0.5547], ["Si", 0.6625, 0.8299, 0.5563], ["Si", 0.501, 0.0062, 0.5551], ["Si", 0.6718, 0.3353, 0.5553], ["Si", 0.8311, 0.6699, 0.5559], ["Si", 0.8349, 0.1728, 0.554], ["C", 0.1668, 0.6706, 0.5423], ["C", 0.3345, 0.0043, 0.5411], ["C", 0.1703, 0.1706, 0.5424], ["C", 0.3325, 0.5012, 0.5407], ["C", 0.4999, 0.8352, 0.5424], ["C", 0.5023, 0.3331, 0.5424], ["C", 0.6662, 0.6683, 0.5416], ["C", 0.8329, 0.0014, 0.5423], ["C", 0.6693, 0.1695, 0.541], ["C", 0.836, 0.5045, 0.5424], ["C", 1.0, 0.8335, 0.5408], ["C", 0.0012, 0.3373, 0.5411], ["Si", 0.1667, 0.6673, 0.5039], ["Si", 0.3341, 0.001, 0.5036], ["Si", 0.1688, 0.1685, 0.5029], ["Si", 0.3332, 0.5008, 0.5033], ["Si", 0.4995, 0.833, 0.5041], ["Si", 0.5009, 0.3328, 0.5041], ["Si", 0.666, 0.6666, 0.5039], ["Si", 0.8317, 0.9997, 0.5029], ["Si", 0.6669, 0.1677, 0.5034], ["Si", 0.8335, 0.5005, 0.5041], ["Si", 0.9997, 0.8319, 0.5026], ["Si", 0.0001, 0.3351, 0.5034], ["C", 0.1667, 0.5, 0.4906], ["C", 0.3333, 0.8333, 0.4906], ["C", 0.1667, 1.0, 0.4906], ["C", 0.3333, 0.3333, 0.4906], ["C", 0.5, 0.6667, 0.4906], ["C", 0.5, 0.1667, 0.4906], ["C", 0.6667, 0.5, 0.4906], ["C", 0.8333, 0.8333, 0.4906], ["C", 0.6667, 1.0, 0.4906], ["C", 0.8333, 0.3333, 0.4906], ["C", 0.0, 0.6667, 0.4906], ["C", 0.0, 0.1667, 0.4906], ["Si", 0.1667, 0.5, 0.4523], ["Si", 0.3333, 0.8333, 0.4523], ["Si", 0.1667, 1.0, 0.4523], ["Si", 0.3333, 0.3333, 0.4523], ["Si", 0.5, 0.6667, 0.4523], ["Si", 0.5, 0.1667, 0.4523], ["Si", 0.6667, 0.5, 0.4523], ["Si", 0.8333, 0.8333, 0.4523], ["Si", 0.6667, 1.0, 0.4523], ["Si", 0.8333, 0.3333, 0.4523], ["Si", 0.0, 0.6667, 0.4523], ["Si", 0.0, 0.1667, 0.4523], ["C", 0.1667, 0.6667, 0.4396], ["C", 0.3333, 0.0, 0.4396], ["C", 0.1667, 0.1667, 0.4396], ["C", 0.3333, 0.5, 0.4396], ["C", 0.5, 0.8333, 0.4396], ["C", 0.5, 0.3333, 0.4396], ["C", 0.6667, 0.6667, 0.4396], ["C", 0.8333, 0.0, 0.4396], ["C", 0.6667, 0.1667, 0.4396], ["C", 0.8333, 0.5, 0.4396], ["C", 0.0, 0.8333, 0.4396], ["C", 0.0, 0.3333, 0.4396], ["Si", 0.1667, 0.6667, 0.4014], ["Si", 0.3333, 0.0, 0.4014], ["Si", 0.1667, 0.1667, 0.4014], ["Si", 0.3333, 0.5, 0.4014], ["Si", 0.5, 0.8333, 0.4014], ["Si", 0.5, 0.3333, 0.4014], ["Si", 0.6667, 0.6667, 0.4014], ["Si", 0.8333, 0.0, 0.4014], ["Si", 0.6667, 0.1667, 0.4014], ["Si", 0.8333, 0.5, 0.4014], ["Si", 0.0, 0.8333, 0.4014], ["Si", 0.0, 0.3333, 0.4014], ["C", 1.0, 0.5, 0.3888], ["C", 0.1667, 0.8333, 0.3888], ["C", 0.0, 0.0, 0.3888], ["C", 0.1667, 0.3333, 0.3888], ["C", 0.3333, 0.6667, 0.3888], ["C", 0.3333, 0.1667, 0.3888], ["C", 0.5, 0.5, 0.3888], ["C", 0.6667, 0.8333, 0.3888], ["C", 0.5, 1.0, 0.3888], ["C", 0.6667, 0.3333, 0.3888], ["C", 0.8333, 0.6667, 0.3888], ["C", 0.8333, 0.1667, 0.3888], ["Si", 1.0, 0.5, 0.3505], ["Si", 0.1667, 0.8333, 0.3505], ["Si", 0.0, 0.0, 0.3505], ["Si", 0.1667, 0.3333, 0.3505], ["Si", 0.3333, 0.6667, 0.3505], ["Si", 0.3333, 0.1667, 0.3505], ["Si", 0.5, 0.5, 0.3505], ["Si", 0.6667, 0.8333, 0.3505], ["Si", 0.5, 1.0, 0.3505], ["Si", 0.6667, 0.3333, 0.3505], ["Si", 0.8333, 0.6667, 0.3505], ["Si", 0.8333, 0.1667, 0.3505], ["C", 0.1667, 0.6667, 0.3377], ["C", 0.3333, 0.0, 0.3377], ["C", 0.1667, 0.1667, 0.3377], ["C", 0.3333, 0.5, 0.3377], ["C", 0.5, 0.8333, 0.3377], ["C", 0.5, 0.3333, 0.3377], ["C", 0.6667, 0.6667, 0.3377], ["C", 0.8333, 0.0, 0.3377], ["C", 0.6667, 0.1667, 0.3377], ["C", 0.8333, 0.5, 0.3377], ["C", 0.0, 0.8333, 0.3377], ["C", 0.0, 0.3333, 0.3377], ["H", 0.1667, 0.6667, 0.3161], ["H", 0.3333, 0.0, 0.3161], ["H", 0.1667, 0.1667, 0.3161], ["H", 0.3333, 0.5, 0.3161], ["H", 0.5, 0.8333, 0.3161], ["H", 0.5, 0.3333, 0.3161], ["H", 0.6667, 0.6667, 0.3161], ["H", 0.8333, 0.0, 0.3161], ["H", 0.6667, 0.1667, 0.3161], ["H", 0.8333, 0.5, 0.3161], ["H", 0.0, 0.8333, 0.3161], ["H", 0.0, 0.3333, 0.3161], ["Si", 0.9993, 0.4957, 0.0006], ["Si", 0.1695, 0.8345, 0.9972], ["Si", 0.9954, 0.9946, 0.9983], ["Si", 0.1664, 0.3309, 0.9998], ["Si", 0.3313, 0.6639, 0.0012], ["Si", 0.3389, 0.1705, 0.9985], ["Si", 0.4956, 0.5011, 0.0001], ["Si", 0.6596, 0.8337, 0.9991], ["Si", 0.5045, 0.0044, 0.0005], ["Si", 0.6699, 0.3346, 0.0028], ["Si", 0.8294, 0.6625, 0.9983], ["Si", 0.8355, 0.1636, 0.001], ["C", 0.1659, 0.6671, 0.0122], ["C", 0.3346, 0.0016, 0.0116], ["C", 0.1663, 0.1635, 0.0114], ["C", 0.3302, 0.4974, 0.0137], ["C", 0.4962, 0.8334, 0.0131], ["C", 0.502, 0.3363, 0.0127], ["C", 0.6647, 0.6674, 0.0118], ["C", 0.831, 0.9962, 0.0125], ["C", 0.6705, 0.1678, 0.0139], ["C", 0.8344, 0.5012, 0.0133], ["C", 0.9994, 0.83, 0.011], ["C", 0.0009, 0.3297, 0.0131], ["Si", 0.1666, 0.6675, 0.0505], ["Si", 0.3328, 0.9999, 0.0502], ["Si", 0.1664, 0.1657, 0.0501], ["Si", 0.3326, 0.4994, 0.0513], ["Si", 0.4993, 0.8333, 0.051], ["Si", 0.5, 0.3339, 0.0509], ["Si", 0.6667, 0.6671, 0.0503], ["Si", 0.8331, 0.999, 0.0506], ["Si", 0.6674, 0.1667, 0.0515], ["Si", 0.8338, 0.501, 0.0511], ["Si", 0.0, 0.8327, 0.0498], ["Si", 0.0004, 0.3325, 0.051], ["C", 0.1667, 0.5, 0.0635], ["C", 0.3333, 0.8333, 0.0635], ["C", 0.1667, 1.0, 0.0635], ["C", 0.3333, 0.3333, 0.0635], ["C", 0.5, 0.6667, 0.0635], ["C", 0.5, 0.1667, 0.0635], ["C", 0.6667, 0.5, 0.0635], ["C", 0.8333, 0.8333, 0.0635], ["C", 0.6667, 1.0, 0.0635], ["C", 0.8333, 0.3333, 0.0635], ["C", 0.0, 0.6667, 0.0635], ["C", 0.0, 0.1667, 0.0635], ["Si", 0.1667, 0.5, 0.1018], ["Si", 0.3333, 0.8333, 0.1018], ["Si", 0.1667, 1.0, 0.1018], ["Si", 0.3333, 0.3333, 0.1018], ["Si", 0.5, 0.6667, 0.1018], ["Si", 0.5, 0.1667, 0.1018], ["Si", 0.6667, 0.5, 0.1018], ["Si", 0.8333, 0.8333, 0.1018], ["Si", 0.6667, 1.0, 0.1018], ["Si", 0.8333, 0.3333, 0.1018], ["Si", 0.0, 0.6667, 0.1018], ["Si", 0.0, 0.1667, 0.1018], ["C", 0.1667, 0.6667, 0.1146], ["C", 0.3333, 0.0, 0.1146], ["C", 0.1667, 0.1667, 0.1146], ["C", 0.3333, 0.5, 0.1146], ["C", 0.5, 0.8333, 0.1146], ["C", 0.5, 0.3333, 0.1146], ["C", 0.6667, 0.6667, 0.1146], ["C", 0.8333, 0.0, 0.1146], ["C", 0.6667, 0.1667, 0.1146], ["C", 0.8333, 0.5, 0.1146], ["C", 0.0, 0.8333, 0.1146], ["C", 0.0, 0.3333, 0.1146], ["Si", 0.1667, 0.6667, 0.1528], ["Si", 0.3333, 0.0, 0.1528], ["Si", 0.1667, 0.1667, 0.1528], ["Si", 0.3333, 0.5, 0.1528], ["Si", 0.5, 0.8333, 0.1528], ["Si", 0.5, 0.3333, 0.1528], ["Si", 0.6667, 0.6667, 0.1528], ["Si", 0.8333, 0.0, 0.1528], ["Si", 0.6667, 0.1667, 0.1528], ["Si", 0.8333, 0.5, 0.1528], ["Si", 0.0, 0.8333, 0.1528], ["Si", 0.0, 0.3333, 0.1528], ["C", 1.0, 0.5, 0.1654], ["C", 0.1667, 0.8333, 0.1654], ["C", 0.0, 0.0, 0.1654], ["C", 0.1667, 0.3333, 0.1654], ["C", 0.3333, 0.6667, 0.1654], ["C", 0.3333, 0.1667, 0.1654], ["C", 0.5, 0.5, 0.1654], ["C", 0.6667, 0.8333, 0.1654], ["C", 0.5, 1.0, 0.1654], ["C", 0.6667, 0.3333, 0.1654], ["C", 0.8333, 0.6667, 0.1654], ["C", 0.8333, 0.1667, 0.1654], ["Si", 1.0, 0.5, 0.2037], ["Si", 0.1667, 0.8333, 0.2037], ["Si", 0.0, 0.0, 0.2037], ["Si", 0.1667, 0.3333, 0.2037], ["Si", 0.3333, 0.6667, 0.2037], ["Si", 0.3333, 0.1667, 0.2037], ["Si", 0.5, 0.5, 0.2037], ["Si", 0.6667, 0.8333, 0.2037], ["Si", 0.5, 1.0, 0.2037], ["Si", 0.6667, 0.3333, 0.2037], ["Si", 0.8333, 0.6667, 0.2037], ["Si", 0.8333, 0.1667, 0.2037], ["C", 0.1667, 0.6667, 0.2164], ["C", 0.3333, 0.0, 0.2164], ["C", 0.1667, 0.1667, 0.2164], ["C", 0.3333, 0.5, 0.2164], ["C", 0.5, 0.8333, 0.2164], ["C", 0.5, 0.3333, 0.2164], ["C", 0.6667, 0.6667, 0.2164], ["C", 0.8333, 0.0, 0.2164], ["C", 0.6667, 0.1667, 0.2164], ["C", 0.8333, 0.5, 0.2164], ["C", 0.0, 0.8333, 0.2164], ["C", 0.0, 0.3333, 0.2164], ["H", 0.1667, 0.6667, 0.238], ["H", 0.3333, 0.0, 0.238], ["H", 0.1667, 0.1667, 0.238], ["H", 0.3333, 0.5, 0.238], ["H", 0.5, 0.8333, 0.238], ["H", 0.5, 0.3333, 0.238], ["H", 0.6667, 0.6667, 0.238], ["H", 0.8333, 0.0, 0.238], ["H", 0.6667, 0.1667, 0.238], ["H", 0.8333, 0.5, 0.238], ["H", 0.0, 0.8333, 0.238], ["H", 0.0, 0.3333, 0.238], ["O", 0.1578, 0.1169, 0.6414], ["Ba", 0.4311, 0.8446, 0.9307], ["O", 0.9173, 0.5023, 0.781], ["O", 0.4663, 0.2901, 0.6478], ["O", 0.2045, 0.642, 0.6394], ["O", 0.8858, 0.1292, 0.8556], ["O", 0.0141, 0.3433, 0.6313], ["Ta", 0.3733, 0.4299, 0.8801], ["Ba", 0.5599, 0.3973, 0.9324], ["O", 0.3564, 0.4554, 0.7366], ["O", 0.8261, 0.3286, 0.9195], ["Ba", 0.1768, 0.0632, 0.9338], ["O", 0.2679, 0.3304, 0.9134], ["O", 0.9913, 0.4779, 0.9687], ["O", 0.3089, 0.0745, 0.773], ["Ta", 0.7509, 0.4998, 0.7702], ["Ba", 0.6436, 0.1809, 0.8695], ["O", 0.3281, 0.9798, 0.6431], ["Ba", 0.8956, 0.8484, 0.6959], ["Ta", 0.1967, 0.5011, 0.6142], ["O", 0.9823, 0.9854, 0.9655], ["O", 0.0067, 0.4949, 0.5892], ["O", 0.1526, 0.9295, 0.7141], ["O", 0.707, 0.8876, 0.7273], ["Ba", 0.9144, 0.0005, 0.6122], ["Ba", 0.6263, 0.5678, 0.625], ["O", 0.8285, 0.689, 0.7566], ["Ba", 0.1244, 0.8115, 0.7578], ["O", 0.1651, 0.8617, 0.587], ["Ba", 0.2809, 0.8149, 0.6853], ["Ta", 0.6544, 0.9947, 0.7057], ["O", 0.8732, 0.8488, 0.8808], ["O", 0.5327, 0.029, 0.968], ["O", 0.713, 0.824, 0.8296], ["O", 0.8196, 0.1444, 0.7776], ["O", 0.1643, 0.3443, 0.5869], ["Ta", 0.3283, 0.1374, 0.6277], ["O", 0.83, 0.1584, 0.9671], ["Ba", 0.0234, 0.7243, 0.625], ["O", 0.4876, 0.047, 0.8279], ["O", 0.6173, 0.904, 0.8787], ["Ba", 0.3609, 0.1944, 0.73], ["O", 0.3585, 0.188, 0.966], ["Ba", 0.9652, 0.3249, 0.815], ["Ta", 0.7058, 0.201, 0.9466], ["O", 0.8527, 0.8165, 0.6502], ["O", 0.6334, 0.4622, 0.8006], ["O", 0.4731, 0.4997, 0.9672], ["Ta", 0.7822, 0.9302, 0.8615], ["O", 0.3305, 0.1693, 0.5893], ["O", 0.6696, 0.3512, 0.7447], ["O", 0.8388, 0.6874, 0.5881], ["O", 0.6778, 0.3285, 0.9688], ["Ba", 0.7852, 0.5899, 0.8465], ["O", 0.4656, 0.7406, 0.7775], ["O", 0.8279, 0.1691, 0.6985], ["O", 0.3306, 0.6481, 0.9679], ["O", 0.6967, 0.3377, 0.5881], ["O", 0.8155, 0.6457, 0.9652], ["O", 0.6698, 0.8393, 0.5887], ["Ba", 0.0303, 0.3641, 0.887], ["O", 0.8753, 0.4221, 0.8542], ["O", 0.5583, 0.1172, 0.9193], ["O", 0.3282, 0.5601, 0.8643], ["O", 0.8195, 0.4545, 0.638], ["Ba", 0.3816, 0.2144, 0.8173], ["O", 0.5542, 0.4395, 0.875], ["Ta", 0.8267, 0.317, 0.614], ["Ba", 0.6723, 0.292, 0.674], ["O", 0.1758, 0.3399, 0.9661], ["O", 0.1787, 0.8387, 0.9639], ["Ba", 0.9394, 0.3278, 0.7432], ["Ba", 0.0004, 0.6207, 0.9346], ["Ta", 0.3073, 0.4964, 0.9424], ["O", 0.6389, 0.8385, 0.9669], ["O", 0.3189, 0.47, 0.6361], ["Ba", 0.4941, 0.8727, 0.6218], ["O", 0.5004, 0.0243, 0.5867], ["O", 0.4875, 0.4962, 0.5862], ["O", 0.1812, 0.4594, 0.7814], ["O", 0.4744, 0.5862, 0.9174], ["Ba", 0.5444, 0.0499, 0.7759], ["Ba", 0.7571, 0.8724, 0.7767], ["Ba", 0.7676, 0.8015, 0.9335], ["O", 0.2246, 0.6481, 0.7351], ["Ba", 0.4361, 0.7761, 0.8331], ["O", 0.8409, 0.1796, 0.5868], ["Ba", 0.1544, 0.3112, 0.6693], ["Ta", 0.3203, 0.5798, 0.7571], ["O", 0.2604, 0.2748, 0.858], ["O", 0.2009, 0.5556, 0.9212], ["O", 0.5204, 0.0404, 0.7205], ["O", 0.3193, 0.6514, 0.5875], ["O", 0.7106, 0.1638, 0.6365], ["O", 0.5543, 0.8848, 0.6767]]}, "structure_after_r2scan": {"lattice_angstrom": [[9.228, 5.328, 0.0], [-9.228, 5.328, 0.0], [0.0, 0.0, 49.453]], "sites_fractional": [["Si", 0.0007, 0.5025, 0.5555], ["Si", 0.1721, 0.8466, 0.5565], ["Si", 0.0013, 0.0026, 0.5462], ["Si", 0.1676, 0.3398, 0.554], ["Si", 0.3312, 0.6663, 0.5542], ["Si", 0.3387, 0.1728, 0.5533], ["Si", 0.4988, 0.5037, 0.5538], ["Si", 0.6637, 0.8317, 0.5553], ["Si", 0.4966, 0.0058, 0.5564], ["Si", 0.6716, 0.3351, 0.5553], ["Si", 0.8297, 0.6688, 0.5555], ["Si", 0.8353, 0.1717, 0.5531], ["C", 0.1657, 0.6727, 0.5433], ["C", 0.334, 0.0049, 0.5411], ["C", 0.1687, 0.1718, 0.5416], ["C", 0.332, 0.5024, 0.5404], ["C", 0.4984, 0.8366, 0.543], ["C", 0.5051, 0.3375, 0.5418], ["C", 0.6671, 0.6698, 0.5412], ["C", 0.8327, 0.0018, 0.5416], ["C", 0.6663, 0.1673, 0.5418], ["C", 0.8353, 0.5037, 0.5425], ["C", 0.0006, 0.8346, 0.5419], ["C", 0.0011, 0.3379, 0.541], ["Si", 0.1664, 0.668, 0.5042], ["Si", 0.334, 0.0004, 0.5035], ["Si", 0.1677, 0.1681, 0.5024], ["Si", 0.3329, 0.5009, 0.5031], ["Si", 0.4992, 0.8334, 0.5042], ["Si", 0.5021, 0.334, 0.5036], ["Si", 0.6662, 0.6667, 0.5036], ["Si", 0.8323, 0.9997, 0.5025], ["Si", 0.6659, 0.1669, 0.5037], ["Si", 0.8332, 0.5001, 0.504], ["Si", 0.0001, 0.8324, 0.5029], ["Si", 0.0003, 0.3353, 0.5033], ["C", 0.1667, 0.5, 0.4906], ["C", 0.3333, 0.8333, 0.4906], ["C", 0.1667, 1.0, 0.4906], ["C", 0.3333, 0.3333, 0.4906], ["C", 0.5, 0.6667, 0.4906], ["C", 0.5, 0.1667, 0.4906], ["C", 0.6667, 0.5, 0.4906], ["C", 0.8333, 0.8333, 0.4906], ["C", 0.6667, 1.0, 0.4906], ["C", 0.8333, 0.3333, 0.4906], ["C", 0.0, 0.6667, 0.4906], ["C", 0.0, 0.1667, 0.4906], ["Si", 0.1667, 0.5, 0.4523], ["Si", 0.3333, 0.8333, 0.4523], ["Si", 0.1667, 1.0, 0.4523], ["Si", 0.3333, 0.3333, 0.4523], ["Si", 0.5, 0.6667, 0.4523], ["Si", 0.5, 0.1667, 0.4523], ["Si", 0.6667, 0.5, 0.4523], ["Si", 0.8333, 0.8333, 0.4523], ["Si", 0.6667, 1.0, 0.4523], ["Si", 0.8333, 0.3333, 0.4523], ["Si", 0.0, 0.6667, 0.4523], ["Si", 0.0, 0.1667, 0.4523], ["C", 0.1667, 0.6667, 0.4396], ["C", 0.3333, 0.0, 0.4396], ["C", 0.1667, 0.1667, 0.4396], ["C", 0.3333, 0.5, 0.4396], ["C", 0.5, 0.8333, 0.4396], ["C", 0.5, 0.3333, 0.4396], ["C", 0.6667, 0.6667, 0.4396], ["C", 0.8333, 0.0, 0.4396], ["C", 0.6667, 0.1667, 0.4396], ["C", 0.8333, 0.5, 0.4396], ["C", 0.0, 0.8333, 0.4396], ["C", 0.0, 0.3333, 0.4396], ["Si", 0.1667, 0.6667, 0.4014], ["Si", 0.3333, 0.0, 0.4014], ["Si", 0.1667, 0.1667, 0.4014], ["Si", 0.3333, 0.5, 0.4014], ["Si", 0.5, 0.8333, 0.4014], ["Si", 0.5, 0.3333, 0.4014], ["Si", 0.6667, 0.6667, 0.4014], ["Si", 0.8333, 0.0, 0.4014], ["Si", 0.6667, 0.1667, 0.4014], ["Si", 0.8333, 0.5, 0.4014], ["Si", 0.0, 0.8333, 0.4014], ["Si", 0.0, 0.3333, 0.4014], ["C", 1.0, 0.5, 0.3888], ["C", 0.1667, 0.8333, 0.3888], ["C", 0.0, 0.0, 0.3888], ["C", 0.1667, 0.3333, 0.3888], ["C", 0.3333, 0.6667, 0.3888], ["C", 0.3333, 0.1667, 0.3888], ["C", 0.5, 0.5, 0.3888], ["C", 0.6667, 0.8333, 0.3888], ["C", 0.5, 1.0, 0.3888], ["C", 0.6667, 0.3333, 0.3888], ["C", 0.8333, 0.6667, 0.3888], ["C", 0.8333, 0.1667, 0.3888], ["Si", 1.0, 0.5, 0.3505], ["Si", 0.1667, 0.8333, 0.3505], ["Si", 0.0, 0.0, 0.3505], ["Si", 0.1667, 0.3333, 0.3505], ["Si", 0.3333, 0.6667, 0.3505], ["Si", 0.3333, 0.1667, 0.3505], ["Si", 0.5, 0.5, 0.3505], ["Si", 0.6667, 0.8333, 0.3505], ["Si", 0.5, 1.0, 0.3505], ["Si", 0.6667, 0.3333, 0.3505], ["Si", 0.8333, 0.6667, 0.3505], ["Si", 0.8333, 0.1667, 0.3505], ["C", 0.1667, 0.6667, 0.3377], ["C", 0.3333, 0.0, 0.3377], ["C", 0.1667, 0.1667, 0.3377], ["C", 0.3333, 0.5, 0.3377], ["C", 0.5, 0.8333, 0.3377], ["C", 0.5, 0.3333, 0.3377], ["C", 0.6667, 0.6667, 0.3377], ["C", 0.8333, 0.0, 0.3377], ["C", 0.6667, 0.1667, 0.3377], ["C", 0.8333, 0.5, 0.3377], ["C", 0.0, 0.8333, 0.3377], ["C", 0.0, 0.3333, 0.3377], ["H", 0.1667, 0.6667, 0.3161], ["H", 0.3333, 0.0, 0.3161], ["H", 0.1667, 0.1667, 0.3161], ["H", 0.3333, 0.5, 0.3161], ["H", 0.5, 0.8333, 0.3161], ["H", 0.5, 0.3333, 0.3161], ["H", 0.6667, 0.6667, 0.3161], ["H", 0.8333, 0.0, 0.3161], ["H", 0.6667, 0.1667, 0.3161], ["H", 0.8333, 0.5, 0.3161], ["H", 0.0, 0.8333, 0.3161], ["H", 0.0, 0.3333, 0.3161], ["Si", 0.9969, 0.4942, 0.0005], ["Si", 0.1684, 0.8319, 0.9979], ["Si", 0.0033, 0.9989, 0.9987], ["Si", 0.164, 0.3291, 0.0008], ["Si", 0.3292, 0.6607, 0.0012], ["Si", 0.338, 0.17, 0.9996], ["Si", 0.4935, 0.4983, 0.0005], ["Si", 0.6587, 0.83, 0.999], ["Si", 0.5, 0.9999, 0.0011], ["Si", 0.6667, 0.333, 0.0032], ["Si", 0.8297, 0.6636, 0.9983], ["Si", 0.8324, 0.1616, 0.0002], ["C", 0.1645, 0.6644, 0.0123], ["C", 0.3327, 0.9996, 0.0121], ["C", 0.1677, 0.1649, 0.0124], ["C", 0.3292, 0.4961, 0.0139], ["C", 0.4955, 0.8307, 0.0129], ["C", 0.501, 0.3356, 0.0133], ["C", 0.6636, 0.6652, 0.0116], ["C", 0.832, 0.9954, 0.0115], ["C", 0.6679, 0.1656, 0.0136], ["C", 0.8328, 0.5004, 0.013], ["C", 0.9994, 0.8301, 0.0111], ["C", 0.9974, 0.3277, 0.0129], ["Si", 0.1663, 0.6667, 0.0506], ["Si", 0.3325, 0.9995, 0.0505], ["Si", 0.1667, 0.166, 0.0506], ["Si", 0.3325, 0.4992, 0.0514], ["Si", 0.499, 0.8327, 0.051], ["Si", 0.4999, 0.3341, 0.0513], ["Si", 0.6664, 0.6665, 0.0503], ["Si", 0.8333, 0.999, 0.0503], ["Si", 0.6672, 0.1663, 0.0515], ["Si", 0.8336, 0.501, 0.0511], ["Si", 0.9999, 0.8325, 0.05], ["Si", 0.9994, 0.3319, 0.051], ["C", 0.1667, 0.5, 0.0635], ["C", 0.3333, 0.8333, 0.0635], ["C", 0.1667, 1.0, 0.0635], ["C", 0.3333, 0.3333, 0.0635], ["C", 0.5, 0.6667, 0.0635], ["C", 0.5, 0.1667, 0.0635], ["C", 0.6667, 0.5, 0.0635], ["C", 0.8333, 0.8333, 0.0635], ["C", 0.6667, 1.0, 0.0635], ["C", 0.8333, 0.3333, 0.0635], ["C", 0.0, 0.6667, 0.0635], ["C", 0.0, 0.1667, 0.0635], ["Si", 0.1667, 0.5, 0.1018], ["Si", 0.3333, 0.8333, 0.1018], ["Si", 0.1667, 1.0, 0.1018], ["Si", 0.3333, 0.3333, 0.1018], ["Si", 0.5, 0.6667, 0.1018], ["Si", 0.5, 0.1667, 0.1018], ["Si", 0.6667, 0.5, 0.1018], ["Si", 0.8333, 0.8333, 0.1018], ["Si", 0.6667, 1.0, 0.1018], ["Si", 0.8333, 0.3333, 0.1018], ["Si", 0.0, 0.6667, 0.1018], ["Si", 0.0, 0.1667, 0.1018], ["C", 0.1667, 0.6667, 0.1146], ["C", 0.3333, 0.0, 0.1146], ["C", 0.1667, 0.1667, 0.1146], ["C", 0.3333, 0.5, 0.1146], ["C", 0.5, 0.8333, 0.1146], ["C", 0.5, 0.3333, 0.1146], ["C", 0.6667, 0.6667, 0.1146], ["C", 0.8333, 0.0, 0.1146], ["C", 0.6667, 0.1667, 0.1146], ["C", 0.8333, 0.5, 0.1146], ["C", 0.0, 0.8333, 0.1146], ["C", 0.0, 0.3333, 0.1146], ["Si", 0.1667, 0.6667, 0.1528], ["Si", 0.3333, 0.0, 0.1528], ["Si", 0.1667, 0.1667, 0.1528], ["Si", 0.3333, 0.5, 0.1528], ["Si", 0.5, 0.8333, 0.1528], ["Si", 0.5, 0.3333, 0.1528], ["Si", 0.6667, 0.6667, 0.1528], ["Si", 0.8333, 0.0, 0.1528], ["Si", 0.6667, 0.1667, 0.1528], ["Si", 0.8333, 0.5, 0.1528], ["Si", 0.0, 0.8333, 0.1528], ["Si", 0.0, 0.3333, 0.1528], ["C", 1.0, 0.5, 0.1654], ["C", 0.1667, 0.8333, 0.1654], ["C", 0.0, 0.0, 0.1654], ["C", 0.1667, 0.3333, 0.1654], ["C", 0.3333, 0.6667, 0.1654], ["C", 0.3333, 0.1667, 0.1654], ["C", 0.5, 0.5, 0.1654], ["C", 0.6667, 0.8333, 0.1654], ["C", 0.5, 1.0, 0.1654], ["C", 0.6667, 0.3333, 0.1654], ["C", 0.8333, 0.6667, 0.1654], ["C", 0.8333, 0.1667, 0.1654], ["Si", 1.0, 0.5, 0.2037], ["Si", 0.1667, 0.8333, 0.2037], ["Si", 0.0, 0.0, 0.2037], ["Si", 0.1667, 0.3333, 0.2037], ["Si", 0.3333, 0.6667, 0.2037], ["Si", 0.3333, 0.1667, 0.2037], ["Si", 0.5, 0.5, 0.2037], ["Si", 0.6667, 0.8333, 0.2037], ["Si", 0.5, 1.0, 0.2037], ["Si", 0.6667, 0.3333, 0.2037], ["Si", 0.8333, 0.6667, 0.2037], ["Si", 0.8333, 0.1667, 0.2037], ["C", 0.1667, 0.6667, 0.2164], ["C", 0.3333, 0.0, 0.2164], ["C", 0.1667, 0.1667, 0.2164], ["C", 0.3333, 0.5, 0.2164], ["C", 0.5, 0.8333, 0.2164], ["C", 0.5, 0.3333, 0.2164], ["C", 0.6667, 0.6667, 0.2164], ["C", 0.8333, 0.0, 0.2164], ["C", 0.6667, 0.1667, 0.2164], ["C", 0.8333, 0.5, 0.2164], ["C", 0.0, 0.8333, 0.2164], ["C", 0.0, 0.3333, 0.2164], ["H", 0.1667, 0.6667, 0.238], ["H", 0.3333, 0.0, 0.238], ["H", 0.1667, 0.1667, 0.238], ["H", 0.3333, 0.5, 0.238], ["H", 0.5, 0.8333, 0.238], ["H", 0.5, 0.3333, 0.238], ["H", 0.6667, 0.6667, 0.238], ["H", 0.8333, 0.0, 0.238], ["H", 0.6667, 0.1667, 0.238], ["H", 0.8333, 0.5, 0.238], ["H", 0.0, 0.8333, 0.238], ["H", 0.0, 0.3333, 0.238], ["O", 0.1392, 0.0461, 0.6319], ["Ba", 0.4428, 0.8257, 0.9305], ["O", 0.9027, 0.472, 0.7851], ["O", 0.4217, 0.2406, 0.6402], ["O", 0.1873, 0.6346, 0.6382], ["O", 0.8778, 0.1013, 0.8592], ["O", 0.0169, 0.3312, 0.631], ["Ta", 0.3605, 0.4018, 0.8825], ["Ba", 0.6069, 0.4496, 0.9325], ["O", 0.3841, 0.4408, 0.7433], ["O", 0.7999, 0.3134, 0.9197], ["Ba", 0.2228, 0.0539, 0.9332], ["O", 0.2472, 0.3103, 0.9157], ["O", 0.9854, 0.4755, 0.9684], ["O", 0.2876, 0.0384, 0.7766], ["Ta", 0.7348, 0.4676, 0.7745], ["Ba", 0.6323, 0.1668, 0.8725], ["O", 0.3507, 0.9599, 0.644], ["Ba", 0.8518, 0.7768, 0.6992], ["Ta", 0.1917, 0.4974, 0.6138], ["O", 0.014, 0.0031, 0.9657], ["O", 0.0014, 0.4885, 0.5897], ["O", 0.1289, 0.8923, 0.7157], ["O", 0.6943, 0.8579, 0.7282], ["Ba", 0.8793, 0.9888, 0.6172], ["Ba", 0.6122, 0.5224, 0.6238], ["O", 0.8118, 0.6535, 0.7594], ["Ba", 0.1201, 0.7765, 0.7581], ["O", 0.1767, 0.8781, 0.5891], ["Ba", 0.2608, 0.7836, 0.6834], ["Ta", 0.624, 0.9657, 0.7111], ["O", 0.8508, 0.8113, 0.8818], ["O", 0.5208, 0.0169, 0.9681], ["O", 0.6915, 0.8022, 0.8315], ["O", 0.8093, 0.1129, 0.7808], ["O", 0.1662, 0.3457, 0.5867], ["Ta", 0.3142, 0.0733, 0.6183], ["O", 0.8168, 0.1513, 0.9659], ["Ba", 0.0023, 0.7139, 0.625], ["O", 0.4669, 0.0211, 0.832], ["O", 0.6053, 0.8846, 0.8818], ["Ba", 0.3479, 0.1585, 0.7342], ["O", 0.3622, 0.1917, 0.9673], ["Ba", 0.961, 0.2959, 0.8187], ["Ta", 0.6804, 0.1881, 0.9477], ["O", 0.8211, 0.7798, 0.6534], ["O", 0.6202, 0.4327, 0.8051], ["O", 0.4677, 0.4934, 0.9672], ["Ta", 0.7653, 0.9026, 0.8637], ["O", 0.3366, 0.18, 0.5859], ["O", 0.649, 0.3114, 0.7509], ["O", 0.8341, 0.6781, 0.588], ["O", 0.6669, 0.3251, 0.9691], ["Ba", 0.7752, 0.5647, 0.8492], ["O", 0.4392, 0.713, 0.7812], ["O", 0.7756, 0.1526, 0.7052], ["O", 0.3257, 0.64, 0.9678], ["O", 0.6963, 0.3327, 0.5885], ["O", 0.8194, 0.6546, 0.9647], ["O", 0.6724, 0.8416, 0.5877], ["Ba", 0.0151, 0.3367, 0.8923], ["O", 0.8735, 0.4026, 0.8565], ["O", 0.531, 0.1012, 0.92], ["O", 0.3067, 0.5162, 0.8629], ["O", 0.8021, 0.422, 0.6399], ["Ba", 0.3591, 0.1865, 0.8213], ["O", 0.5419, 0.4111, 0.8763], ["Ta", 0.8306, 0.3081, 0.6134], ["Ba", 0.613, 0.211, 0.6674], ["O", 0.1671, 0.3336, 0.9672], ["O", 0.1783, 0.8332, 0.9647], ["Ba", 0.9263, 0.3044, 0.7459], ["Ba", 0.0117, 0.6248, 0.9351], ["Ta", 0.3006, 0.4799, 0.9435], ["O", 0.6378, 0.827, 0.9663], ["O", 0.3261, 0.4824, 0.6359], ["Ba", 0.4926, 0.8459, 0.6219], ["O", 0.479, 0.0156, 0.5888], ["O", 0.4879, 0.5065, 0.5855], ["O", 0.1721, 0.4103, 0.7838], ["O", 0.4594, 0.561, 0.9153], ["Ba", 0.5373, 0.0358, 0.7816], ["Ba", 0.733, 0.8373, 0.7782], ["Ba", 0.8167, 0.8569, 0.9364], ["O", 0.1981, 0.5839, 0.7372], ["Ba", 0.4156, 0.7496, 0.8364], ["O", 0.844, 0.1757, 0.5858], ["Ba", 0.185, 0.2658, 0.6602], ["Ta", 0.3104, 0.5427, 0.7607], ["O", 0.2485, 0.2315, 0.8634], ["O", 0.2, 0.5474, 0.9215], ["O", 0.4745, 0.9768, 0.7289], ["O", 0.3134, 0.6496, 0.5875], ["O", 0.7207, 0.136, 0.6331], ["O", 0.5404, 0.8849, 0.6788]]}, "definitions": "The barrier for holes is the channel's valence edge less the insulator's, and that for electrons is the insulator's conduction edge less the channel's. By our own rule, the glass's valence edge passes over one filled level for every 20 anions, which in oxides usually puts it 0.2 to 0.7 eV under the highest, and with nitrogen can put it further. Its conduction edge passes over up to as many empty levels that are spread over fewer than ten atoms.", "run_times": ["r²SCAN and HSE06 on the channel's crystal (8 atoms): 8 s on 16 vCPUs (Intel Xeon).", "melt, quench and vibrations of the glass with PET-MAD, 6 runs (98 atoms): 1,213 to 2,174 s each on 4 vCPUs (AMD EPYC, Intel Xeon).", "r²SCAN relaxation of the glass in the DFT code, 6 runs (98 atoms): 298 to 1,382 s each on 16 vCPUs (Intel Xeon).", "levels of the glass in the DFT code, once with HSE06 and twice with dielectric-dependent PBE0, 6 runs (98 atoms): 363 to 659 s each on 16 vCPUs (AMD EPYC, Intel Xeon).", "melt and quench of the insulator on the channel with PET-MAD, 10 runs (263 atoms): 556 to 2,105 s each on 16 vCPUs (AMD EPYC, Intel Xeon).", "r²SCAN relaxation of the stack in the DFT code, 10 runs (359 atoms): 225 to 705 s each on 16 vCPUs (Intel Xeon)."]}